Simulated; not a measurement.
{"formula": "Li8As2Se", "space_group": "Immm", "property": "electric field gradients and quadrupole couplings", "method": {"name": "r²SCAN", "program": "dft", "known_error": "In our tests on 74 crystals, 83 quadrupole couplings of various elements lay typically 10% from the measured ones, and within 25% four times in five, though small ones can be far off."}, "notes": ["The gradients are for atoms at rest. Vzz is the tensor's principal value of largest size. A coupling is the size of eQVzz/h, for the isotope's tabulated quadrupole moment Q (Stone, IAEA, INDC(NDS)-0833, 2021). A site's number counts its element's sites in the structure's order.", "The remaining notes are on the crystal's structure and ground state.", "The gap in r²SCAN is typically 20 to 30% too narrow, by our tests."], "caution": "Some of these results are doubtful; see the notes after them.", "structure": {"cell": {"a": 4.317, "b": 6.021, "c": 13.064}, "sites": [["Li", "4g", 0, 0.278, 0], ["Li", "4i", 0, 0, 0.1871], ["Li", "8l", 0, 0.2357, 0.3463], ["As", "4j", 0.5, 0, 0.324], ["Se", "2b", 0, 0.5, 0.5]], "relaxed_in": "r²SCAN", "starting_structure": "a calculated one from the Alexandria database"}, "values": {"sites": {"Li1": {"Vzz_1e21_V_per_m2": -0.14, "asymmetry": 0.15, "isotope": "7Li", "quadrupole_coupling_size_MHz": 0.136, "highest_NQR_line_MHz": 0.068}, "Li2": {"Vzz_1e21_V_per_m2": 0.075, "asymmetry": 0.12, "isotope": "7Li", "quadrupole_coupling_size_MHz": 0.072, "highest_NQR_line_MHz": 0.036}, "Li3": {"Vzz_1e21_V_per_m2": -0.065, "asymmetry": 0.99, "isotope": "7Li", "quadrupole_coupling_size_MHz": 0.063, "highest_NQR_line_MHz": 0.036}, "As": {"Vzz_1e21_V_per_m2": -3.31, "asymmetry": 0.56, "Vzz_axis": "along a", "isotope": "75As", "quadrupole_coupling_size_MHz": 24.9, "highest_NQR_line_MHz": 13.1}, "Se": {"Vzz_1e21_V_per_m2": 4.78, "asymmetry": 0.85}}}, "ground_state": {"method": "r²SCAN", "program": "dft", "energy_above_hull_meV_per_atom": 38, "magnetic_order": "none"}, "notes_on_the_results": {"notes": ["By Löwdin's projections, As's p orbital along the axis of Vzz holds 1.68 electrons, and the two across it 1.65 each on average. These counts move charge from anions to cations, so they compare only between sites with like neighbours, and to about 0.03 electron. In our tests an imbalance of under 0.2 electron followed the gradient poorly.", "Where the asymmetry is near 1, Vzz's sign and axis say little."]}, "run_times": {"this_property": ["r²SCAN single point with electric field gradients (11 atoms, 240 k-points): 13 s on 4 vCPUs (Intel Xeon).", "r²SCAN single point (11 atoms, 240 k-points): 19 s on 4 vCPUs (Intel Xeon).", "Together these used 2.1 vCPU-minutes."]}}